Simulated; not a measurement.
{"formula": "Rb2AuH3", "space_group": "C2/c", "property": "band gap under pressure", "method": {"name": "r²SCAN, from cells of slightly less and more volume with the shape and atoms relaxed, at 0 K", "program": "dft", "known_error": "In our tests of r²SCAN on nine mostly stiff crystals without moments, the gap's dE/d ln V was on average 1.0 eV from the measured one and its dE/dP 7 meV per GPa, though a soft crystal's error per GPa can be many times that."}, "notes": ["The slopes leave out spin–orbit coupling, which can change them.", "The remaining notes are on the crystal's structure and ground state.", "The gap in r²SCAN is typically 20 to 30% too narrow, by our tests."], "caution": "Some of these results are doubtful; see the notes after them.", "structure": {"cell": {"a": 11.166, "b": 7.189, "c": 7.997, "beta": 121.07}, "sites": [["Rb", "8f", 0.1659, 0.1768, 0.1854], ["Au", "4e", 0, 0.5601, 0.25], ["H", "4e", 0, 0.8276, 0.25], ["H", "8f", 0.16, 0.4899, 0.9356]], "relaxed_in": "r²SCAN", "starting_structure": "a calculated one from the Alexandria database"}, "values": {"gap_slope_with_pressure_meV_per_GPa": 13.1, "gap_slope_with_log_volume_eV": -0.14, "least_direct_gap_slope_with_log_volume_eV": 0.59, "hydrostatic_bulk_modulus_GPa": 11.0}, "ground_state": {"method": "r²SCAN", "program": "dft", "energy_above_hull_meV_per_atom": 42, "band_gap_eV": 1.36, "band_gap_with_spin_orbit_eV": 1.34, "magnetic_order": "none"}, "notes_on_the_results": {"notes": ["With 2% less and more volume (steps of 0.02 in ln V), and the shape and atoms relaxed, the pressure changes by +0.25 and −0.19 GPa, which is a bulk modulus of 11.0 GPa. Each 1% of volume changes a by 0.11%, b by 0.71% and c by 0.36%, and the angles too.", "The r²SCAN gap changes by +1 meV when squeezed and by −4 meV when stretched, so dE/d ln V is −0.14 eV and dE/dP is 13.1 meV per GPa. The two sides differ, so that slope is rough.", "The least direct gap changes by −11 meV when squeezed and by +12 meV when stretched, so its dE/d ln V is 0.59 eV and its dE/dP is −53.9 meV per GPa.", "A slope of under 1 eV in the volume is within the method's error, so even its sign is unsure."]}, "run_times": {"this_property": ["r²SCAN relaxation in a fixed cell, 9 runs (12 atoms, 144 k-points): from 9 s (2 steps) to 22 s (4 steps) on 16 vCPUs (Intel Xeon), summing to 2.3 min.", "r²SCAN single point with band energies, 2 runs (12 atoms, 36 k-points): 17 s (bands at 35 k-points) and 19 s (bands at 52 k-points) on 4 vCPUs (Intel Xeon).", "r²SCAN single point with band energies (12 atoms, 36 k-points, bands at 59 k-points): 10 s on 16 vCPUs (Intel Xeon).", "Together these used 41 vCPU-minutes."]}}